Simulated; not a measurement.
{"formula": "SbF3", "space_group": "P4/nmm", "property": "relaxed structure and formation energy", "method": {"name": "r²SCAN+rVV10", "program": "our DFT code", "known_error": "On layered crystals in our tests, it missed measured formation enthalpies by 0.08 eV per atom and volumes by 1.9% on average; but in 131 F-rich crystals, r²SCAN+rVV10, mostly without a U, made every volume smaller than the measured one, by 6% on average. Its competing phases and elements may have used any of our builds. Put on one zero, their energies agreed within 0.13 meV per atom in nine of ten, but about one magnetic run in fifty ended in another state."}, "notes": ["The values with spin–orbit coupling rest on a further run, with no atom moved. All the others leave it out. In our tests on six compounds, our DFT code and VASP differed by 0.01 eV per atom on average in the coupling's effect on the formation energy.", "The hull is built from a list of measured and predicted phases of these elements, in the same method. Most of those were relaxed by a learned potential and then loosely by DFT, which in a few left the potential's cell as it was.", "A label such as F1 counts that element's sites, in the structure's order.", "The formation energy is relative to rhombohedral Sb and F₂ molecules.", "The gap of a halide in r²SCAN+rVV10 is typically 25 to 35% too narrow, by our tests.", "With spin–orbit coupling a gap in r²SCAN+rVV10 is usually too narrow, so it needn't be nearer the real one than the gap without."], "caution": "Some of these results are doubtful; see the notes after them.", "structure": {"origin_choice": 2, "cell": {"a": 5.998, "c": 4.981}, "sites": [["Sb", "2c", 0.25, 0.25, 0.0684], ["F", "2c", 0.25, 0.25, 0.6859], ["F", "4d", 0, 0, 0]], "relaxed_in": "r²SCAN+rVV10", "before_relaxation": {"source": "a calculated one from the Open Quantum Materials Database", "space_group": "P4/nmm", "origin_choice": 2, "cell": {"a": 5.918, "c": 4.519}, "sites": [["Sb", "2c", 0.25, 0.25, 0.0861], ["F", "2c", 0.25, 0.25, 0.6498], ["F", "4d", 0, 0, 0]]}}, "values": {"formation_energy_eV_per_atom": -2.416, "energy_above_hull_meV_per_atom": 94, "cohesive_energy_eV_per_atom": 3.78, "band_gap_eV": 3.95, "gap_is_direct": true, "least_direct_gap_eV": 3.95, "density_g_per_cm3": 3.31, "volume_Å3_per_atom": 22.4, "magnetic_order": "none", "formation_energy_with_spin_orbit_eV_per_atom": -2.404, "band_gap_with_spin_orbit_eV": 3.58, "least_direct_gap_with_spin_orbit_eV": 3.58, "dimensions_of_bonding": 2, "is_polar": false, "nearest_neighbours_Å": {"Sb–F": 1.91}, "neighbours": {"Sb": "5 F (1 at 1.91 and 4 at 2.15 Å)", "F1": "1 Sb at 1.91 Å", "F2": "2 Sb at 2.15 Å (180° apart)"}, "lowest_mixture_of_other_formulas": [{"formula": "Sb2F7", "space_group": "P2_1/m", "share_of_atoms": 0.964, "formation_energy_eV_per_atom": -2.521, "structure_is_from": "the Materials Project"}, {"formula": "Sb", "share_of_atoms": 0.036}], "energy_above_that_mixture_meV_per_atom": 15}, "measured": ["Measured on SbF3 (Ama2): cohesive energy 3.66 eV per atom (heats of formation).", "Measured on SbF3 (Ama2): cohesive energy 352 kcal/mol (298 K).", "Measured on SbF3 (orthorhombic, Ama2): density 4.38 g/cm³ (298 K).", "Measured on SbF3 (Ama2): density 4.38 g/cm³ (288 to 298 K).", "Measured on SbF3 (Ama2): density 4.38 g/cm³.", "Measured on SbF3 (orthorhombic, Ama2): formation enthalpy -915.5 kJ/mol (298 K).", "Measured on SbF3 (orthorhombic, Ama2): formation enthalpy -915.5 kJ/mol, or -2.372 eV/atom (298 K).", "Measured on SbF3 (Ama2): optical gap 4.3 eV (UV-vis-NIR absorption edge).", "Measured on SbF3 (Ama2): volume 16.76 Å³/atom (diffraction)."], "notes_on_the_results": {"notes": ["DFT reaches this structure both by itself and after a learned potential has taken the relaxation's first steps. No distortion of lower symmetry was looked for, except any that an order of spins or orbitals brings, so the crystal may be unstable against one.", "In a separate calculation of its elastic constants at 0 K, a strain lowered the structure's energy, so it came out mechanically unstable. These values are for it undistorted.", "Through its 5 F, Sb shares corners with 4 Sb (Sb–F–Sb 180°).", "The strongest bonds, judged by their lengths, form layers, and the shortest contact between those is Sb–F at 3.08 Å.", "The crystal lies 94 meV per atom above another structure of this formula, a measured one (COD 1527327) in space group Ama2. That structure has a formation energy of −2.510 eV per atom and 15.5 Å³ per atom, and is listed with 8 atoms in its primitive cell. On its own mesh of k-points, that structure's gap is 5.1 eV in r²SCAN+rVV10.", "No moments survive from a start with parallel spins.", "The band gap is direct, at Z."]}, "run_times": {"relaxation_and_ground_state": ["The learned potential PET-MAD, first guess at the structure, which DFT may not use (8 atoms): 16 s on 4 vCPUs (AMD EPYC).", "Our DFT code, r²SCAN+rVV10 single point, 3 runs (8 atoms): from 6 s (54 k-points, spin-polarised) to 7 s (48 k-points, spin-polarised) on 4 vCPUs (AMD EPYC), summing to 19 s.", "Our DFT code, r²SCAN+rVV10 relaxation, 3 runs (8 atoms): from 6 s (36 k-points, 4 steps) to 10 s (48 k-points, 7 steps) on 4 vCPUs (AMD EPYC), summing to 24 s.", "Our DFT code, r²SCAN+rVV10 relaxation (8 atoms, 200 k-points, 5 steps): 6 s on 16 vCPUs (AMD EPYC).", "Our DFT code, r²SCAN+rVV10 single point with band energies, 2 runs (8 atoms, 48 k-points): 5 s (bands at 3 k-points) and 8 s (bands at 60 k-points) on 4 vCPUs (AMD EPYC).", "Our DFT code, r²SCAN+rVV10+SOC single point with band energies (8 atoms, 36 k-points, bands at 8 k-points): 11 s on 4 vCPUs (AMD EPYC).", "Our DFT code, r²SCAN+rVV10+SOC single point with band energies (8 atoms, 36 k-points, with a search for the band edges over many further k-points): 6 s on 16 vCPUs (AMD EPYC).", "Together these used 8.7 vCPU-minutes."]}}